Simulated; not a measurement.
{"formula": "CsPt2Se3", "space_group": "R-3m", "property": "relaxed structure and formation energy", "method": {"name": "r²SCAN+rVV10", "program": "our DFT code", "known_error": "On compounds with a large volume per atom in our tests, it missed measured formation enthalpies by 0.06 eV per atom and volumes by 1.7% on average. Its competing phases and elements may have used any of our builds. Put on one zero, their energies agreed within 0.13 meV per atom in nine of ten, but about one magnetic run in fifty ended in another state."}, "notes": ["A learned potential took the relaxation's first steps, and DFT finished it. No distortion of lower symmetry was looked for, except any that an order of spins or orbitals brings, so the crystal may be unstable against one.", "The values with spin–orbit coupling rest on a further run, with no atom moved. All the others leave it out. In our tests on six compounds, our DFT code and VASP differed by 0.01 eV per atom on average in the coupling's effect on the formation energy.", "The hull is built from a list of measured and predicted phases of these elements, in the same method. Most of those were relaxed by a learned potential and then loosely by DFT, which in a few left the potential's cell as it was.", "In our tests the cohesive energies of 22 transition metals missed by 0.4 eV per atom on average, and a compound carries its elements' errors in proportion.", "A label such as Pt1 counts that element's sites, in the structure's order.", "The formation energy is relative to bcc Cs, fcc Pt and trigonal Se.", "The gap in r²SCAN+rVV10 is typically 20 to 30% too narrow, by our tests.", "With spin–orbit coupling a gap in r²SCAN+rVV10 is usually too narrow, so it needn't be nearer the real one than the gap without."], "values": {"formation_energy_eV_per_atom": -0.755, "energy_above_hull_meV_per_atom": 0, "cohesive_energy_eV_per_atom": 4.28, "band_gap_eV": 1.19, "gap_is_direct": true, "least_direct_gap_eV": 1.19, "density_g_per_cm3": 7.55, "volume_Å3_per_atom": 27.87, "magnetic_order": "none", "formation_energy_with_spin_orbit_eV_per_atom": -0.733, "band_gap_with_spin_orbit_eV": 1.0, "least_direct_gap_with_spin_orbit_eV": 1.0, "dimensions_of_bonding": 3, "is_polar": false, "nearest_neighbours_Å": {"Pt–Se": 2.45, "Cs–Pt": 3.55}, "neighbours": {"Cs": "3 Pt at 3.55 Å, 9 Se (3 at 3.69 and 6 at 4.02 Å) and 3 Cs at 4.49 Å [3 more Se at 4.59 Å]", "Pt1": "6 Se at 2.52 Å [PtSe₆ octahedron, angles 83 to 97°]", "Pt2": "4 Se at 2.45 Å and 2 Cs at 3.55 Å [PtSe₄ square, angles 85 to 95°]", "Se": "3 Pt (2 at 2.45 and 1 at 2.52 Å) and 3 Cs (1 at 3.69 and 2 at 4.02 Å)"}, "shortest_distances_of_other_pairs_Å": {"Pt–Pt": 3.7}, "lowest_mixture_of_other_formulas": [{"formula": "Cs2Pt3Se4", "space_group": "Fmmm", "share_of_atoms": 0.75, "formation_energy_eV_per_atom": -0.814, "structure_is_from": "the Materials Project"}, {"formula": "PtSe2", "space_group": "P-3m1", "share_of_atoms": 0.25, "formation_energy_eV_per_atom": -0.443, "structure_is_from": "the Materials Project"}], "energy_above_that_mixture_meV_per_atom": -33}, "structure": {"cell": {"a": 7.399, "c": 21.166}, "sites": [["Cs", "6c", 0, 0, 0.1995], ["Pt", "3a", 0, 0, 0], ["Pt", "9e", 0.5, 0, 0], ["Se", "18h", 0.1624, 0.8376, 0.6075]], "relaxed_in": "r²SCAN+rVV10", "before_relaxation": {"source": "a calculated one from the Materials Project", "space_group": "R-3m", "cell": {"a": 7.443, "c": 21.635}, "sites": [["Cs", "6c", 0, 0, 0.1997], ["Pt", "3a", 0, 0, 0], ["Pt", "9e", 0.5, 0, 0], ["Se", "18h", 0.1625, 0.8375, 0.6092]]}}, "notes_on_the_results": {"notes": ["Through its 6 Se, Pt1 shares edges with 6 Pt. Through its 4 Se, Pt2 shares edges with 2 Pt, and corners with 4 Pt (Pt–Se–Pt 98°). That count leaves out Cs.", "Another structure of this formula, one built by analogy with a form of NaPt₂Se₃, in space group P6_3mc, lies 3 meV per atom above the crystal, which counts as a tie, and has nearly the same volume.", "The relaxed crystal is itself among the listed phases, one from the Materials Project, and the Materials Project or the COD lists a sample in its space group.", "No moments survive from a start with parallel spins.", "The band gap is direct, at the zone-boundary point k = (0, 0.5, 1). Here k is in the reciprocal axes of the conventional cell."]}, "run_times": {"relaxation_and_ground_state": ["Our DFT code, r²SCAN+rVV10 single point, 3 runs (12 atoms): from 6 s (25 k-points) to 14 s (5×5×5 k-mesh) on 4 vCPUs (Intel Xeon 6975P-C), summing to 28 s.", "Our DFT code, r²SCAN+rVV10 relaxation (12 atoms, 3×3×3 k-mesh, 5 steps): 10 s on 4 vCPUs (Intel Xeon 6975P-C).", "Our DFT code, r²SCAN+rVV10 single point with band energies (12 atoms, 3×3×3 k-mesh, bands at 40 k-points): 10 s on 16 vCPUs (AMD EPYC).", "Our DFT code, r²SCAN+rVV10 single point with band energies (12 atoms, 3×3×3 k-mesh, bands at 16 k-points): 9 s on 4 vCPUs (Intel Xeon 6975P-C).", "Our DFT code, r²SCAN+rVV10+SOC single point with band energies (12 atoms, 25 k-points, bands at 9 k-points): 7 s on 16 vCPUs (AMD EPYC).", "Our DFT code, r²SCAN+rVV10+SOC single point with band energies (12 atoms, 25 k-points, with a search for the band edges over many further k-points): 3 s on one H100 GPU.", "Together these used 7.7 vCPU-minutes and 3 s of an H100."]}}